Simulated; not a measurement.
{"formula": "Sc6TeSe2S3", "space_group": "C2/m", "property": "orbital make-up of the electronic states", "method": {"name": "r²SCAN, with Löwdin's projections of the states", "program": "our DFT code", "known_error": "In our tests on 61 crystals, our DFT code and VASP agreed within 0.05 eV on a centre and 1 point on a share nine times in ten, but another choice of orbitals often changes a share by 10 to 60% of itself, and typically moves a centre by 0.1 eV, or by 0.3 for an early metal's d and 0.7 for a metal's p."}, "notes": ["Our DFT code projects the states on free atoms' orbitals, made orthogonal by Löwdin's method, and our own script averages over energy, so counts and shares are approximate.", "A shell's centre is the mean energy of the middle 80% of its filled states, over all its element's atoms, and its marks are the means around their 10% and 90% points. Its count includes its share of the bonds, so a formally empty shell has one too.", "Energies are from the Fermi level, and states are counted down to −17 eV. A shell may have gaps between its marks, so its centre is a mean and needn't be a level. Weight in a distant band can pull a mark far out, and the centre too.", "Densities of states are of both spins, and are converged to about 5%, except beside narrow peaks and in dips. Those at the Fermi level are averaged over about 0.1 eV, so beside a steep edge they take in its tail.", "The rest of the states lies in shells that aren't named, such as most elements' outer s, or in no orbital, as between the atoms. Most metals' empty p shells aren't projected on, so their neighbours' counts and shares take in part of that weight.", "The d shell of Sc is wide enough to take in part of the neighbours' states, so its weight in the filled states and at the Fermi level can be too high.", "These states are calculated without spin–orbit coupling, which would split Se 4p and Te 5p."], "structure": {"cell": {"a": 16.727, "b": 3.801, "c": 7.711, "beta": 104.11}, "sites": [["Sc", "4i", 0.1603, 0, 0.5981], ["Sc", "4i", 0.179, 0, 0.0668], ["Sc", "4i", 0.4934, 0, 0.2825], ["Te", "2a", 0, 0, 0], ["Se", "4i", 0.3324, 0, 0.667], ["S", "2c", 0, 0, 0.5], ["S", "4i", 0.3351, 0, 0.1704]], "relaxed_in": "r²SCAN", "starting_structure": "a calculated one from the Alexandria database"}, "values": {"filled_shells": {"Sc 3d": {"electrons_per_atom": 2.0, "centre_eV": -3.24, "lower_mark_eV": null, "upper_mark_eV": -0.3}, "Te 5s": {"electrons_per_atom": 1.7, "centre_eV": -12.72, "lower_mark_eV": -13.0, "upper_mark_eV": -11.7}, "Te 5p": {"electrons_per_atom": 4.7, "centre_eV": -4.22, "lower_mark_eV": -6.3, "upper_mark_eV": -2.8}, "Se 4p": {"electrons_per_atom": 4.8, "centre_eV": -4.66, "lower_mark_eV": -6.3, "upper_mark_eV": -3.3}, "S 3p": {"electrons_per_atom": 4.7, "centre_eV": -5.85, "lower_mark_eV": -6.9, "upper_mark_eV": -4.6}}, "states_at_the_fermi_level_per_eV_per_atom": 0.47, "mean_states_per_eV_per_atom_in_ranges_from_the_fermi_level": {"−1.5 to 0 eV": 0.32, "−0.3 to 0 eV": 0.41, "0 to 0.3 eV": 0.55, "0 to 1.5 eV": 0.96}, "shares_at_the_fermi_level_percent": {"Sc 3d": 88, "Se 4p": 2, "S 3p": 1, "Te 5p": 1, "the rest": 7}, "states_at_the_fermi_level_per_eV_per_atom_of_its_element": {"Sc 3d": 0.82, "Te 5s": 0.004, "Te 5p": 0.075, "Se 4p": 0.058, "S 3p": 0.028}}, "ground_state": {"method": "r²SCAN", "program": "our DFT code", "energy_above_hull_meV_per_atom": 60, "magnetic_order": "none"}, "notes_on_the_results": {"notes": ["Part of Sc 3d lies far down, among the s bands, which pull its lower mark down to −9.1 eV, so that isn't given as a value.", "Within 1.5 eV of the Fermi level the density of states, per eV and atom and averaged over about 0.1 eV, is highest (2.04) at the upper end of that range. Within 1.5 eV of the Fermi level it is lowest (0.11) at the lower end of that range."]}, "run_times": {"this_property": ["Our DFT code, r²SCAN single point with density of states (12 atoms, 500 k-points, 2,916-point k-mesh for the density of states): 95 s on 16 vCPUs (AMD EPYC)."]}}